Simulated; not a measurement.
{"formula": "Sc3Pd", "space_group": "Immm", "property": "plasma frequency and Fermi velocity", "method": {"name": "r²SCAN", "program": "The DFT code and BoltzTraP2 26.3.1", "known_error": "In our tests on 28 metals, its plasma frequencies missed the measured ones by 13% in the median and were mostly too high, most of all in the magnets Fe and FeSn, at 1.7 and 2.6 times the measured."}, "notes": ["BoltzTraP2 interpolated the bands from 408 irreducible k-points. The sums over the Fermi surface are at 300 K, without spin–orbit coupling. The plasma frequency is Drude's, unscreened. All electrons are taken to have one mean free path λ, which isn't calculated. Correlations that make electrons heavier are left out."], "caution": "The crystal's structure or ground state is in some doubt; see the notes after the results.", "values": {"plasma_frequency_eV": 4.03, "rms_fermi_velocity_1e5_m_per_s": 3.44, "resistivity_times_mean_free_path_1e-16_ohm_m2": 11.2, "lowest_plasma_frequency_eV": 3.75, "highest_plasma_frequency_eV": 4.51, "resistivity_times_mean_free_path_along_best_axis_1e-16_ohm_m2": 10.1, "resistivity_times_mean_free_path_along_worst_axis_1e-16_ohm_m2": 13.4}, "structure": {"cell": {"a": 3.44, "b": 4.887, "c": 10.04}, "sites": [["Sc", "2a", 0, 0, 0], ["Sc", "4j", 0.5, 0, 0.2899], ["Pd", "2c", 0.5, 0.5, 0]], "relaxed_in": "r²SCAN", "starting_structure": "a calculated one from the Alexandria database"}, "ground_state": {"method": "r²SCAN", "program": "dft", "energy_above_hull_meV_per_atom": 57, "magnetic_order": "none"}, "notes_on_the_results": {"notes": ["The plasma frequency is 4.51 eV along a, 3.78 along b and 3.75 along c, with a root mean square of 4.03. On their own k-mesh, these sums have 1.10 states per eV and atom at the Fermi level.", "The resistivity times λ is 10.1 × 10⁻¹⁶ Ω m² along a, 10.5 along b and 13.4 along c, with a harmonic mean of 11.2.", "The remaining notes are on the crystal's structure and ground state.", "Another structure of this formula, one built by analogy with a form of Y₃Pd, in space group Pnma, lies 21 meV per atom below the crystal."]}, "run_times": {"this_property": ["r²SCAN single point with band energies, 3 runs (4 atoms, 540 k-points): from 24 s (bands at 408 k-points) to 37 s (bands at 320 k-points) on 4 vCPUs (Intel Xeon), summing to 87 s.", "BoltzTraP2, band interpolation and Boltzmann transport, 2 runs (4 atoms, 5 bands): 5 s (162 irreducible k-points) and 5 s (408 irreducible k-points) on 4 vCPUs (Intel Xeon).", "Together these used 6.5 vCPU-minutes."]}}